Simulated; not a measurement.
{"formula": "Sc4In", "space_group": "I4/m", "property": "electric field gradients and quadrupole couplings", "method": {"name": "r²SCAN", "program": "dft", "known_error": "In our tests on 74 crystals, none a known magnet or with a U, 83 quadrupole couplings lay typically 10% from the measured ones, but small ones can be far off, and in four salts with nearly degenerate d orbitals Fe's Mössbauer splittings were mostly 1.6 to 3 times too large."}, "notes": ["The gradients are for atoms at rest. Vzz is the tensor's principal value of largest size. A coupling is the size of eQVzz/h, for the isotope's tabulated quadrupole moment Q (Stone, IAEA, INDC(NDS)-0833, 2021).", "Spin–orbit coupling is left out, which can move the gradients at and beside In. In our tests it moved some heavy elements' by next to nothing, and Bi's in Bi₂Se₃ by over half.", "The gradients are those of the magnetic state, whose order, uneven filling of the orbitals or slight distortion can give a site a gradient or an asymmetry that the structure's symmetry forbids. Where it makes a site's atoms differ, the largest is given. An NQR line leaves out the hyperfine field of that order, which would split it.", "The remaining notes are on the crystal's structure and ground state.", "r²SCAN can give a metal moments that are too large, or that the real one lacks, and can choose the wrong order."], "caution": "Some of these results are doubtful; see the notes after them.", "values": {"sites": {"Sc": {"Vzz_1e21_V_per_m2": -0.95, "asymmetry": 0.03, "isotope": "45Sc", "quadrupole_coupling_size_MHz": 5.05, "highest_NQR_line_MHz": 1.08}, "In": {"Vzz_1e21_V_per_m2": -4.6, "asymmetry": 0.0, "Vzz_axis": "along c", "isotope": "115In", "quadrupole_coupling_size_MHz": 85.9, "highest_NQR_line_MHz": 14.3}}}, "structure": {"cell": {"a": 7.25, "c": 4.502}, "sites": [["Sc", "8h", 0.1999, 0.3928, 0], ["In", "2a", 0, 0, 0]], "relaxed_in": "r²SCAN", "starting_structure": "a calculated one from the Alexandria database"}, "ground_state": {"method": "r²SCAN", "program": "dft", "energy_above_hull_meV_per_atom": 84, "magnetic_order": "ferromagnetic"}, "notes_on_the_results": {"notes": ["By Löwdin's projections, In's p orbital along the axis of Vzz holds 1.04 electrons, and the two across it 1.00 each on average. These counts move charge from anions to cations, so they compare only between sites with like neighbours, and to about 0.03 electron. In our tests an imbalance of under 0.2 electron followed the gradient poorly.", "At Sc, a coarser mesh of k-points may change the gradient by up to a quarter, or by 0.04 × 10²¹ V/m² where it is small."]}, "run_times": {"this_property": ["r²SCAN single point with electric field gradients, 2 runs (5 atoms, spin-polarised): 27 s (2,048 k-points) and 43 s (4,000 k-points) on 16 vCPUs (AMD EPYC).", "r²SCAN single point (5 atoms, 768 k-points, spin-polarised): 54 s on 4 vCPUs (Intel Xeon).", "Together these used 22 vCPU-minutes."]}}